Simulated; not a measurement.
{"formula": "LaAg2F6", "space_group": "C2/m", "property": "relaxed structure and formation energy", "method": {"name": "r²SCAN", "program": "dft", "known_error": "On oxides and halides in our tests, it missed measured formation enthalpies by 0.07 eV per atom and volumes by 1% on average. Its competing phases and elements may have used any of our builds. Put on one zero, their energies agreed within 0.13 meV per atom in nine of ten, but about one magnetic run in fifty ended in another state."}, "notes": ["A learned potential took the relaxation's first steps, and DFT finished it. No distortion of lower symmetry was looked for, except any that an order of spins or orbitals brings, so the crystal may be unstable against one.", "The hull is built from a list of measured and predicted phases of these elements, in the same method. Most of those were relaxed by a learned potential and then loosely by DFT, which in a few left the potential's cell as it was.", "In our tests the cohesive energies of 22 transition metals missed by 0.4 eV per atom on average, and a compound carries its elements' errors in proportion.", "The states at the Fermi level are averaged over about 0.1 eV.", "A label such as F1 counts that element's sites, in the structure's order.", "The formation energy is relative to fcc Ag, double hcp La and F₂ molecules.", "Our list of phases has no other structure of this formula, so none was compared.", "Without a U, r²SCAN can turn an insulating oxide or halide with moments into a metal.", "r²SCAN can give a metal moments that are too large, or that the real one lacks, and can choose the wrong order."], "values": {"formation_energy_eV_per_atom": -2.619, "energy_above_hull_meV_per_atom": 88, "cohesive_energy_eV_per_atom": 4.28, "band_gap_eV": 0.0, "states_at_fermi_level_per_eV_per_atom": 0.24, "unenhanced_sommerfeld_coefficient_mJ_per_K2_per_mol_of_atoms": 0.57, "density_g_per_cm3": 5.83, "volume_Å3_per_atom": 14.84, "magnetic_order": "ferromagnetic", "kind_of_order_is_decided_in_this_method": true, "net_moment_μB_per_formula_unit": 1.0, "dimensions_of_bonding": 3, "is_polar": false, "nearest_neighbours_Å": {"Ag–F": 2.13, "La–F": 2.52}, "neighbours": {"Ag": "6 F at 2.13 to 2.47 Å and 2 Ag at 2.84 Å", "La": "10 F at 2.52 to 2.63 Å", "F1": "1 Ag at 2.13 Å and 2 La at 2.52 and 2.63 Å", "F2": "4 Ag (1 at 2.35, 2 at 2.41 and 1 at 2.47 Å) and 1 La at 2.55 Å", "F3": "1 Ag at 2.14 Å and 2 La at 2.53 Å"}, "shortest_distances_of_other_pairs_Å": {"Ag–La": 3.98}, "lowest_mixture_of_other_formulas": [{"formula": "LaF3", "space_group": "P-3c1", "share_of_atoms": 0.444, "formation_energy_eV_per_atom": -4.508, "structure_is_from": "the Materials Project"}, {"formula": "Ag3F4", "space_group": "I-42d", "share_of_atoms": 0.389, "formation_energy_eV_per_atom": -1.241, "structure_is_by_analogy": true}, {"formula": "AgF2", "space_group": "Pbca", "share_of_atoms": 0.167, "formation_energy_eV_per_atom": -1.328, "structure_is_from": "the Materials Project"}], "energy_above_that_mixture_meV_per_atom": 88}, "structure": {"cell": {"a": 13.498, "b": 4.463, "c": 4.557, "beta": 103.37}, "sites": [["Ag", "4i", 0.2531, 0, 0.6944], ["La", "2a", 0, 0, 0], ["F", "4i", 0.0908, 0, 0.5759], ["F", "4i", 0.1939, 0, 0.1395], ["F", "4i", 0.4155, 0, 0.8415]], "relaxed_in": "r²SCAN", "before_relaxation": {"source": "a calculated one from the Alexandria database", "space_group": "C2/m", "cell": {"a": 13.695, "b": 4.536, "c": 4.617, "beta": 103.83}, "sites": [["Ag", "4i", 0.2523, 0, 0.7], ["La", "2a", 0, 0, 0], ["F", "4i", 0.089, 0, 0.5806], ["F", "4i", 0.1922, 0, 0.1449], ["F", "4i", 0.4158, 0, 0.85]]}}, "notes_on_the_results": {"notes": ["Through its 6 F, Ag shares edges with 4 Ag and 4 La, and corners with 4 Ag (Ag–F–Ag 135 to 142°). Through its 10 F, La shares edges with 8 Ag and 4 La.", "It has no gap, as the valence and conduction bands overlap, by at least 0.31 eV."]}, "run_times": {"relaxation_and_ground_state": ["The learned potential PET-MAD, first guess at the structure, which DFT may not use (9 atoms): 19 s on 4 vCPUs (AMD EPYC).", "r²SCAN single point, 6 runs (9 atoms): from 9 s (75 k-points, spin-polarised) to 44 s (243 k-points, spin-polarised, light settings) on 4 vCPUs, summing to 1.7 min.", "r²SCAN single point, 17 runs (spin-polarised): from 7 s (18 atoms, 120 k-points, light settings) to 1.7 min (36 atoms, 192 k-points) on 16 vCPUs, summing to 5.3 min.", "r²SCAN relaxation, 3 runs (spin-polarised): from 13 s (9 atoms, 280 k-points, 7 steps) to 3.9 min (36 atoms, 192 k-points, 12 steps) on 16 vCPUs, summing to 5.4 min.", "r²SCAN single point with band energies, 4 runs (9 atoms, 768 k-points, spin-polarised): from 15 s (bands at 15 k-points) to 33 s (bands at 44 k-points) on 16 vCPUs (Intel Xeon), summing to 95 s.", "Together these used 3.4 vCPU-hours."]}}